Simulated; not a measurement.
{"formula": "Mo2Mn3Si", "space_group": "R-3m", "property": "Bader charges", "method": {"name": "r²SCAN, with Bader's analysis of the density", "program": "our DFT code", "known_error": "In our tests on over 100 crystals, our DFT code's and VASP's mean charges of an element differed by 0.01 e in the median, and by about 0.3 e at most, in perchlorates, where our DFT code's match a calculation with all the electrons."}, "notes": ["A Bader charge is not an oxidation state: in a salt it's usually smaller, and in an alloy it also counts how the atoms share the space.", "Our own script averages the atoms' charges, and gives any maximum of the density on a bond between two like atoms of a non-metal or metalloid to those atoms.", "Electrons between the atoms, as in an electride, count as an atom's unless the density has a maximum there.", "The remaining notes are on the crystal's structure and ground state.", "r²SCAN can give a metal moments that are too large, or that the real one lacks, and can choose the wrong order."], "caution": "The crystal's structure or ground state is in some doubt; see the notes after the results.", "structure": {"cell": {"a": 4.802, "c": 11.868}, "sites": [["Mo", "6c", 0, 0, 0.3755], ["Mn", "9d", 0.5, 0, 0.5], ["Si", "3a", 0, 0, 0]], "relaxed_in": "r²SCAN", "starting_structure": "a calculated one from the Alexandria database"}, "values": {"mean_charges_e": {"Mo": 0.28, "Mn": 0.02, "Si": -0.64}, "mean_basin_volumes_Å3": {"Mo": 15.6, "Mn": 11.3, "Si": 13.9}}, "ground_state": {"method": "r²SCAN", "program": "our DFT code", "energy_above_hull_meV_per_atom": 60, "magnetic_order": "antiferromagnetic"}, "notes_on_the_results": {"notes": ["The remaining notes are on the crystal's structure and ground state.", "Another structure of this formula, one built by analogy with a form of Mo₂Ni₃Si, in space group P6_3/mmc, lies 6 meV per atom below the crystal.", "In its magnetic order, a distortion strains the crystal by up to 0.5% and shifts atoms by up to 0.06 Å, which is averaged out in the structure that is given."]}, "run_times": {"this_property": ["Our DFT code, r²SCAN single point with Bader charges (12 atoms, 784 k-points, spin-polarised): 1.7 min on 16 vCPUs (AMD EPYC)."]}}